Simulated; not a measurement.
{"formula": "Sr2MgPd3Sn4", "space_group": "P-4m2", "property": "Bader charges", "method": {"name": "r²SCAN, with Bader's analysis of the density", "program": "our DFT code", "known_error": "In our tests on over 100 crystals, our DFT code's and VASP's mean charges of an element differed by 0.01 e in the median, and by about 0.3 e at most, in perchlorates, where our DFT code's match a calculation with all the electrons."}, "notes": ["Sites are numbered by element in the order of the structure's list, and are given only where an element's atoms differ by 0.05 e or more.", "A Bader charge is not an oxidation state: in a salt it's usually smaller, and in an alloy it also counts how the atoms share the space.", "Our own script averages the atoms' charges, and gives any maximum of the density on a bond between two like atoms of a non-metal or metalloid to those atoms.", "Electrons between the atoms, as in an electride, count as an atom's unless the density has a maximum there.", "The values leave out spin–orbit coupling."], "structure": {"cell": {"a": 4.588, "c": 11.416}, "sites": [["Sr", "2g", 0, 0.5, 0.2527], ["Mg", "1a", 0, 0, 0], ["Pd", "1b", 0.5, 0.5, 0], ["Pd", "2g", 0, 0.5, 0.6254], ["Sn", "1c", 0.5, 0.5, 0.5], ["Sn", "1d", 0, 0, 0.5], ["Sn", "2g", 0, 0.5, 0.8595]], "relaxed_in": "r²SCAN", "starting_structure": "a calculated one from the Alexandria database"}, "values": {"mean_charges_e": {"Sr": 1.41, "Mg": 1.49, "Pd": -0.99, "Sn": -0.34}, "charges_of_unlike_sites_e": {"Sn1": 0.2, "Sn2": 0.21, "Sn3": -0.88}, "mean_basin_volumes_Å3": {"Sr": 20.0, "Mg": 7.3, "Pd": 25.7, "Sn": 29.0}}, "ground_state": {"method": "r²SCAN", "program": "our DFT code", "energy_above_hull_meV_per_atom": 47, "magnetic_order": "none"}, "run_times": {"this_property": ["Our DFT code, r²SCAN single point with Bader charges (10 atoms, 384 k-points): 41 s on 4 vCPUs (AMD EPYC)."]}}